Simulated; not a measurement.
{"formula": "Pd2InBi", "space_group": "P4/mmm", "property": "Bader charges", "method": {"name": "r²SCAN, with Bader's analysis of the density", "program": "our DFT code", "known_error": "In our tests on over 100 crystals, our DFT code's and VASP's mean charges of an element differed by 0.01 e in the median, and by about 0.3 e at most, in perchlorates, where our DFT code's match a calculation with all the electrons."}, "notes": ["A Bader charge is not an oxidation state: in a salt it's usually smaller, and in an alloy it also counts how the atoms share the space.", "Our own script averages the atoms' charges, and gives any maximum of the density on a bond between two like atoms of a non-metal or metalloid to those atoms.", "Electrons between the atoms, as in an electride, count as an atom's unless the density has a maximum there.", "The values leave out spin–orbit coupling."], "structure": {"cell": {"a": 3.347, "c": 6.972}, "sites": [["Pd", "2g", 0, 0, 0.2137], ["In", "1c", 0.5, 0.5, 0], ["Bi", "1d", 0.5, 0.5, 0.5]], "relaxed_in": "r²SCAN", "starting_structure": "a calculated one from the Alexandria database"}, "values": {"mean_charges_e": {"Pd": -0.48, "In": 0.7, "Bi": 0.27}, "mean_basin_volumes_Å3": {"Pd": 19.1, "In": 16.1, "Bi": 23.9}}, "ground_state": {"method": "r²SCAN", "program": "our DFT code", "energy_above_hull_meV_per_atom": 91, "magnetic_order": "none"}, "run_times": {"this_property": ["Our DFT code, r²SCAN single point with Bader charges (4 atoms, 2,700 k-points): 40 s on 4 vCPUs (Intel Xeon)."]}}